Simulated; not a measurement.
{"formula": "BiHg4S2Cl5", "space_group": "P2_1", "property": "spin–orbit splittings at the band edges", "method": {"name": "r²SCAN with spin–orbit coupling", "program": "dft", "known_error": "In our tests on 11 semiconductors with no atom heavier than tellurium, r²SCAN's split-off energies were typically 5% under the measured ones (in Carrier and Wei, arXiv:cond-mat/0403409), while its gaps are usually too narrow, and its spin splittings have had only one test against measurement (Sakano et al., arXiv:1205.3005)."}, "notes": ["The bands, and so the gap, were made self-consistent with spin–orbit coupling, with no atom moved.", "Coordinates of k are in the reciprocal axes of the conventional cell.", "The remaining notes are on the crystal's structure and ground state.", "Without spin–orbit coupling, the gap in r²SCAN+rVV10 of a compound of Pb, Bi or Po can be far wider than the real one, as it is in PbTe and Bi₂Te₃.", "With spin–orbit coupling a gap in r²SCAN+rVV10 is usually too narrow, so it needn't be nearer the real one than the gap without."], "caution": "The crystal's structure or ground state is in some doubt; see the notes after the results.", "structure": {"cell": {"a": 7.999, "b": 10.413, "c": 8.72, "beta": 112.01}, "sites": [["Bi", "2a", 0.0024, 0, 0.0097], ["Hg", "2a", -0.0009, 0.2462, 0.5245], ["Hg", "2a", 0.3118, 0.0002, 0.5176], ["Hg", "2a", 0.4259, 0.748, 0.8246], ["Hg", "2a", 0.4497, 0.2402, 0.8572], ["S", "2a", 0.3107, 0.7686, 0.518], ["S", "2a", 0.3044, 0.2293, 0.5517], ["Cl", "2a", 0.0225, 0.2504, 0.9244], ["Cl", "2a", 0.0913, 0.9557, 0.7512], ["Cl", "2a", 0.1068, 0.5256, 0.7269], ["Cl", "2a", 0.3416, 0.4968, 0.1911], ["Cl", "2a", 0.3646, -0.0004, 0.2046]], "relaxed_in": "r²SCAN+rVV10", "starting_structure": "a calculated one from the Materials Project"}, "values": {"r²SCAN_gap_without_the_coupling_eV": 2.79, "r²SCAN_gap_with_the_coupling_eV": 2.23, "valence_top_at": "near k = (0, 0.17, 0)", "conduction_bottom_at": "near k = (0.17, 0, −0.5)", "valence_spin_splitting_meV": 2, "conduction_spin_splitting_meV": 34, "conduction_spin_splitting_coefficient_α_eV_Å": 0.18}, "measured": ["Measured: band gap 2.52 eV (powder, diffuse reflectance)."], "ground_state": {"method": "r²SCAN+rVV10", "program": "dft", "energy_above_hull_meV_per_atom": 0, "magnetic_order": "none"}, "notes_on_the_results": {"notes": ["Without the coupling, the conduction edge at the zone-boundary point k = (0, 0, 0.5) has three levels within 738 meV. With it, the second pair of levels there lies 622 meV higher than the first, and the third 1.17 eV higher. The closest fit to one threefold level has a split-off energy of 733 meV. That doesn't count as a value, since levels so far apart may be unrelated, and fit by chance.", "Without the coupling, the valence edge isn't a threefold level that lies clear of the other bands, so it gets no split-off energy.", "Spins at the valence edge: the band's two branches lie 1.7 meV apart. The edge lies 0.101 Å⁻¹ from Γ, where time reversal makes them meet, and 13 meV higher than the band there. That is more than the splitting, so the edge has been moved by something else, and no linear coefficient describes it.", "Spins at the conduction edge: the band's two branches lie 34 meV apart. The edge lies 0.141 Å⁻¹ from the zone-boundary point k = (0, 0, 0.5), where time reversal makes them meet, and 11 meV lower than the band there. Near that point they part by 2αk, with a linear coefficient α of 0.18 eV Å roughly along [1 0 0] and next to nothing across it. The spins keep mostly to one axis, roughly along [3 0 2]. Their component along it makes up 99% of their squared length, with each direction of k weighted by its splitting squared. But the spin–orbit field that splits the branches keeps less to one axis than the spins do, since they follow it more fully along some axes than along others. The field's share, which is the largest α² over the sum of α² along α's three principal axes, is 93%, and counts as the overall share. Rashba's pattern makes up 20% of the spins' squared length, with the same weights.", "The remaining notes are on the crystal's structure and ground state.", "The ground state's band edges weren't searched for again with spin–orbit coupling, so its gap with that may be too wide."]}, "run_times": {"this_property": ["r²SCAN single point (24 atoms, 16 k-points): 21 s on 4 vCPUs (AMD EPYC).", "r²SCAN single point (24 atoms, 60 k-points): 26 s on 16 vCPUs (AMD EPYC).", "r²SCAN single point with band energies, 3 runs (24 atoms, 16 k-points): from 14 s (bands at 9 k-points) to 30 s (bands at 68 k-points) on 16 vCPUs, summing to 70 s.", "r²SCAN+SOC single point with band energies (24 atoms, 16 k-points, with a search for the band edges over many further k-points): 3.5 min on 16 vCPUs (AMD EPYC).", "Together these used 83 vCPU-minutes."]}}